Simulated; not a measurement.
{"formula": "NaCaLaCl6", "space_group": "P-31c", "property": "refractive index and optical absorption", "method": {"name": "r²SCAN+rVV10 by independent particles, moved to HSE06's gap, without excitons, local fields, phonons or spin–orbit coupling", "program": "dft", "known_error": "In our tests on 54 crystals with direct gaps over 1.2 eV, it missed the refractive index measured below the gap by 3% on average, while Abbe numbers were about a quarter too high, and absorption near the edge was often only half the measured."}, "notes": ["r²SCAN+rVV10 misplaces the f levels of La, so the transitions from or to them are unreliable.", "The onsets rest on HSE06's gap, which is too narrow in such halides, and leave out excitons, which lower a real edge and so take back part of that error. In our tests on five, that gap lay from 1.5 eV under the measured edge of absorption to 0.3 above it.", "The remaining notes are on the crystal's structure and ground state.", "The gap of a halide in r²SCAN+rVV10 is typically 25 to 35% too narrow, by our tests."], "caution": "Some of these results are doubtful; see the notes after them.", "values": {"refractive_index_at_long_wavelengths": 1.67, "electronic_permittivity": 2.78, "refractive_index_at_589_nm": 1.69, "refractive_index_at_589_nm_by_polarisation": {"across c": 1.7, "along c": 1.67}, "birefringence_at_long_wavelengths": 0.034, "birefringence_at_589_nm": 0.036, "abbe_number": 45, "onset_of_direct_absorption_at_1_per_μm_eV": 6.42, "onset_above_band_gap_eV": 0.26, "onset_of_direct_absorption_at_10_per_μm_eV": 6.93, "direct_absorption_at_589_nm_per_μm": 0, "efficiency_of_an_ideal_solar_cell_0.5_μm_thick_by_direct_absorption_percent": 0.0}, "structure": {"cell": {"a": 7.081, "c": 11.851}, "sites": [["Na", "2b", 0, 0, 0], ["Ca", "2c", "1/3", "2/3", 0.25], ["La", "2d", "2/3", "1/3", 0.25], ["Cl", "12i", 0.0076, 0.346, 0.1251]], "relaxed_in": "r²SCAN+rVV10", "starting_structure": "a calculated one from the Alexandria database"}, "ground_state": {"method": "r²SCAN+rVV10", "program": "dft", "energy_above_hull_meV_per_atom": 74, "magnetic_order": "none"}, "notes_on_the_results": {"notes": ["Every transition is moved up by 1.32 eV, which makes the least direct gap 6.31 eV, as in HSE06. The band gap in HSE06 is 6.16 eV, and without phonons nothing is absorbed between the two.", "The transition across r²SCAN+rVV10's least direct gap, at Γ, is forbidden or nearly so: its Kane energy 2|p|²/m is under 0.01 eV. The first transition at that point whose mean Kane energy is 1 eV or more lies 0.99 eV higher.", "The polarisations' onsets lie close together: their spread, from where one reaches 1 per μm to where all do, is 0.01 eV.", "Up to 13 eV, the mean ε₂, smoothed by 0.1 eV, has peaks of 3.4 at 7.7 eV and 4.8 at 9.9 eV.", "Spin–orbit coupling, which is left out, narrows the band gap by 0.07 eV, and may move the onsets by as much."]}, "run_times": {"this_property": ["HSE06 single point with band energies (18 atoms, 12 k-points, bands at 3 k-points): 34 s on 16 vCPUs (Intel Xeon).", "r²SCAN+rVV10 single point with independent-particle optics (18 atoms, 48 k-points, 197 bands, k·p interpolation between the k-points): 2.0 min on 4 vCPUs (Intel Xeon).", "r²SCAN+rVV10 single point with independent-particle optics (18 atoms, 48 k-points, 1 k-point for the optics, 85 empty bands): 59 s on 4 vCPUs (Intel Xeon).", "Together these used 21 vCPU-minutes."]}}